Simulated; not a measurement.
{"formula": "CsAc(SO4)2", "space_group": "P2_1/m", "property": "relaxed structure and formation energy", "method": {"name": "r²SCAN", "program": "dft", "known_error": "On oxides and halides in our tests, it missed measured formation enthalpies by 0.07 eV per atom and volumes by 1% on average."}, "notes": ["The values with spin–orbit coupling rest on a further run, with no atom moved. All the others leave it out.", "The hull is built from a list of measured and predicted phases of these elements, in the same method. Most of those were relaxed by a learned potential and then loosely by DFT, which in a few left the potential's cell as it was.", "A label such as S1 counts that element's sites, in the structure's order.", "The formation energy is relative to bcc Cs, fcc Ac, orthorhombic S₈ and O₂ molecules.", "Actinium has no stable isotope, so this crystal is radioactive.", "The gap in r²SCAN is typically 20 to 30% too narrow, by our tests."], "caution": "Some of these results are doubtful; see the notes after them.", "structure": {"cell": {"a": 7.467, "b": 5.541, "c": 9.753, "beta": 100.59}, "sites": [["Cs", "2e", 0.1887, 0.25, 0.1913], ["Ac", "2e", 0.3088, 0.25, 0.7222], ["S", "2e", 0.6894, 0.25, 0.0763], ["S", "2e", 0.7766, 0.25, 0.5694], ["O", "2e", 0.5646, 0.25, 0.9411], ["O", "2e", 0.5901, 0.25, 0.1959], ["O", "2e", 0.6228, 0.25, 0.6464], ["O", "2e", 0.9494, 0.25, 0.6719], ["O", "4f", 0.1952, 0.5303, 0.9103], ["O", "4f", 0.2333, 0.5309, 0.5174]], "relaxed_in": "r²SCAN", "before_relaxation": {"source": "a guess, made by putting other elements into another crystal's structure, and relaxing or resizing it with learned potentials", "space_group": "P-1", "cell": {"a": 5.674, "b": 7.492, "c": 9.281, "alpha": 82.92, "beta": 89.66, "gamma": 89.98}, "sites": [["Cs", "2i", 0.2427, 0.3352, 0.1955], ["Ac", "2i", 0.23, 0.1827, 0.7176], ["S", "2i", 0.2523, 0.8273, 0.0774], ["S", "2i", 0.2606, 0.7089, 0.56], ["O", "2i", 0.0396, 0.7089, 0.0857], ["O", "2i", 0.0854, 0.6799, 0.4482], ["O", "2i", 0.1966, 0.8743, 0.6254], ["O", "2i", 0.2339, 0.9376, 0.1994], ["O", "2i", 0.2607, 0.9393, 0.9357], ["O", "2i", 0.2649, 0.5525, 0.6735], ["O", "2i", 0.4674, 0.7138, 0.0981], ["O", "2i", 0.4986, 0.736, 0.4928]]}}, "values": {"formation_energy_eV_per_atom": -2.312, "energy_above_hull_meV_per_atom": 0, "cohesive_energy_eV_per_atom": 5.05, "band_gap_eV": 6.45, "gap_is_direct": false, "least_direct_gap_eV": 6.52, "density_g_per_cm3": 4.62, "volume_Å3_per_atom": 16.53, "magnetic_order": "none", "formation_energy_with_spin_orbit_eV_per_atom": -2.31, "band_gap_with_spin_orbit_eV": 6.45, "least_direct_gap_with_spin_orbit_eV": 6.52, "dimensions_of_bonding": 3, "is_polar": false, "nearest_neighbours_Å": {"S–O": 1.47, "Ac–O": 2.51, "Cs–O": 2.99}, "neighbours": {"Cs": "11 O at 2.99 to 3.50 Å [2 more O at 3.69 Å]", "Ac": "9 O at 2.51 to 2.94 Å", "S1 and S2": "4 O at 1.47 to 1.49 Å", "O1": "1 S at 1.47 Å and 1 Ac at 2.59 Å", "O2": "1 S at 1.49 Å, 2 Ac at 2.94 Å and 1 Cs at 2.99 Å", "O3, O4 and O5": "1 S at 1.48 Å, 1 Ac at 2.59 to 2.66 Å and 2 Cs at 3.10 to 3.37 Å", "O6": "1 S at 1.47 Å, 1 Ac at 2.51 Å and 1 Cs at 3.50 Å"}, "shortest_distances_of_other_pairs_Å": {"Cs–S": 3.6}, "lowest_mixture_of_other_formulas": [{"formula": "Ac2(SO4)3", "space_group": "C2/c", "share_of_atoms": 0.708, "formation_energy_eV_per_atom": -2.373, "structure_is_by_analogy": true}, {"formula": "Cs2SO4", "space_group": "Pnma", "share_of_atoms": 0.292, "formation_energy_eV_per_atom": -2.043, "structure_is_from": "the Materials Project"}], "energy_above_that_mixture_meV_per_atom": -35}, "notes_on_the_results": {"notes": ["DFT reaches this structure both by itself and after a learned potential has taken the relaxation's first steps. No distortion of lower symmetry was looked for, except any that an order of spins or orbitals brings, so the crystal may be unstable against one.", "The crystal's relaxation began in space group P-1 with 24 atoms in the primitive cell, and ended within 0.03 Å of the higher symmetry of space group P2_1/m.", "Through its 9 O, Ac shares edges with 2 S, and corners with 2 Ac and 5 S. Through its 4 O, S1 shares edges with 2 Ac, and a corner with 1 Ac. Through its 4 O, S2 shares corners with 4 Ac. That count leaves out Cs.", "Another structure of this formula, one built by analogy with a form of KLaS₂O₈, in space group P-1, is level with the crystal, and has nearly the same volume.", "No moments survive from a start with parallel spins.", "The band gap is indirect, from a point near k = (0, 0.12, 0.5) to Γ. The least direct gap lies at Γ. Here k is in the reciprocal axes of the conventional cell."]}, "run_times": {"relaxation_and_ground_state": ["The learned potential PET-MAD, first guess at the structure, which DFT may not use (24 atoms): 20 s on 4 vCPUs (Intel Xeon).", "r²SCAN single point, 2 runs (24 atoms, 24 k-points, spin-polarised): 17 to 20 s each on 16 vCPUs (AMD EPYC).", "r²SCAN single point (24 atoms, 18 k-points): 29 s on 4 vCPUs (Intel Xeon).", "r²SCAN relaxation, 4 runs (24 atoms): from 19 s (24 k-points, 5 steps) to 68 s (24 k-points, 12 steps) on 16 vCPUs (AMD EPYC), summing to 2.5 min.", "r²SCAN single point with band energies, 2 runs (24 atoms, 24 k-points): 10 s (bands at 30 k-points) and 18 s (bands at 107 k-points) on 16 vCPUs (AMD EPYC).", "r²SCAN+SOC single point with band energies (24 atoms, 18 k-points, bands at 15 k-points): 2.4 min on 16 vCPUs (Intel Xeon).", "Together these used 98 vCPU-minutes."]}}